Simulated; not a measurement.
{"formula": "V5Ge3", "space_group": "I4/mcm", "property": "relaxed structure and ground state", "method": {"name": "BEEF-vdW", "program": "VASP 6.6.1", "in_general": "The crystal is relaxed with density functional theory in VASP, a plane-wave PAW code, using BEEF-vdW, a nonlocal van der Waals functional that was trained on molecules, solids and surfaces, with spin. DFT starts from a learned potential's guess (PET-MAD or PET-OMat) where that lies near the starting structure, and from the starting structure too where the guess goes far. A few collinear magnetic orders are tried wherever a moment survives, and the relaxation keeps the starting symmetry unless such an order lowers it. All this is at 0 K, for perfectly ordered crystals, without zero-point energy, spin–orbit coupling or a Hubbard U. VASP gives the energies, forces and stresses, and our own optimiser moves the atoms and the cell, with the stress corrected for the finite cutoff."}, "structure": {"cell": {"a": 9.589, "c": 4.842}, "sites": [["V", "4b", 0, 0.5, 0.25], ["V", "16k", 0.0755, 0.2288, 0], ["Ge", "4a", 0, 0, 0.25], ["Ge", "8h", 0.166, 0.666, 0]], "relaxed_in": "BEEF-vdW", "starting_structure": "a calculated one from the Materials Project", "before_relaxation": {"space_group": "I4/mcm", "cell": {"a": 9.576, "c": 4.853}, "sites": [["V", "4b", 0, 0.5, 0.25], ["V", "16k", 0.0749, 0.2286, 0], ["Ge", "4a", 0, 0, 0.25], ["Ge", "8h", 0.1664, 0.6664, 0]]}}, "values": {"volume_Å3_per_atom": 13.91, "density_g_per_cm3": 7.05, "formation_energy_eV_per_atom": -0.338, "band_gap_eV": 0.0, "magnetic_order": "none"}, "notes_on_the_results": {"notes": ["Relaxed V₅Ge₃: space group I4/mcm, 16 atoms in the primitive cell, 13.91 Å³ per atom, 7.05 g/cm³", "Neighbours: V1 has 10 V (2 at 2.42 and 8 at 2.96 Å) and 4 Ge at 2.56 Å. V2 has 6 Ge at 2.53 to 2.76 Å and 9 V at 2.65 to 3.27 Å. Ge1 has 2 Ge at 2.42 Å and 8 V at 2.61 Å. Ge2 has 10 V at 2.53 to 2.76 Å.", "Formation energy: −0.338 eV per atom, from bcc V (space group Im-3m) and Ge (space group Fd-3m).", "Magnetism: no moments. No lower state came from starting with parallel or opposed spins.", "Band gap (BEEF-vdW): none, so it is a metal. The density of states at the Fermi level, averaged over about 0.1 eV, is 0.63 per eV per atom."]}, "run_times": {"this_calculation": ["VASP, BEEF-vdW single point, 9 runs: from 94 s (16 atoms, 24 k-points, spin-polarised, light settings) to 25 min (32 atoms, 80 k-points, spin-polarised, light settings) on 32 vCPUs, summing to 60 min.", "The learned potential PET-OMat, finite-difference Hessian to precondition DFT's relaxation (16 atoms): 13 s on 4 vCPUs (Intel Xeon).", "VASP, BEEF-vdW relaxation (16 atoms, 81 k-points, 4 steps): 6.7 min on 32 vCPUs (AMD EPYC).", "VASP, BEEF-vdW single point with band energies (16 atoms, 192 k-points, bands at 82 k-points): 10 min on 32 vCPUs (Intel Xeon).", "Together these used 41 vCPU-hours."]}}